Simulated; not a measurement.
{"material": "amorphous Ta₈₈Zr₁₂ oxide", "family": "optical oxide films and glasses", "design": {"base": "Ta", "second": "Zr", "second_percent": 12, "third": null, "third_percent": 0, "fourth": null, "fourth_percent": 0}, "nominal_atomic_percent": {"O": 70.93, "Ta": 25.58, "Zr": 3.49}, "method": "One cell of this glass, which learned potentials quenched from the melt and DFT then relaxed. One cell's values scatter about the glass's. Springs kept the hot anions from pairing. So fast a quench leaves more disorder than a real glass has, and the composition may really crystallise or unmix. VASP then calculated the cells in r²SCAN+rVV10 at one k-point, without spin. A cell counts as relaxed if no force is over 0.15 eV/Å. A learned potential proposes how the ions follow a strain or a field, and directions in which it slides are pinned. That can leave one cell's modulus a fifth too high. The moduli are Voigt's averages, an upper bound. Neighbours are counted within 1.32 times the cation's usual distance to its three nearest anions, and their means are over the cations. The mean bond length averages each kind of bond's median. The formation energy is from the elements' crystals and molecules, whose runs had their own cutoff and k-meshes, with no correction. The electrons' responses are plain r²SCAN's. The spectrum is of independent electrons on a finer mesh, with the empty bands raised by HSE06's shift. Tauc's line is fitted where α is 30,000 to 200,000 per cm, and no gap is given where it ends well below the cells' lowest transitions. The index is at 633 nm, from ε∞ in a finite field, with that spectrum's dispersion.", "check_against_measurements": {"summary": "Against measurements on dense films and bulk glasses of oxides and oxynitrides, this method's mean error, and its root-mean-square error in a change, were: density 1% low and 5% (45 cases); Young's modulus 18% low and 21% (29 cases); index 1% high and 3% (34 cases); dielectric constant κ 3% low and 37% (76 cases); Tauc gap 13% low and 23% (31 cases, and 1 with no value). Over amorphous materials of all sorts, they were 1% high and 2% for 50 bond lengths, and 1% high and 13% for 53 coordination numbers. No formation energy or thermal conductivity was compared.", "properties": {"density": {"bar": "met", "least_change_taken_as_resolved": "12%"}, "Young's modulus": {"bar": "missed, with an error in a change of 21% (23% among films), against a bar of 11% and 64% for predicting no change", "least_change_taken_as_resolved": "26%"}, "refractive index": {"bar": "missed, with an error in a change of 4.1% among films, against a bar of 3.5% and 19% for predicting no change", "least_change_taken_as_resolved": "7%"}, "dielectric constant κ": {"bar": "missed, with an error in a change of 37% (45% among films), against a bar of 15% and 90% for predicting no change", "least_change_taken_as_resolved": "57%"}, "Tauc gap": {"bar": "missed, with an error in a change of 23%, against a bar of 9% and 39% for predicting no change", "least_change_taken_as_resolved": "26%"}, "mean bond length": {"bar": "missed, with an error in a change of 2.7% among films, against a bar of 2% and 22% for predicting no change", "least_change_taken_as_resolved": "4%"}, "mean coordination number": {"bar": "missed, with an error in a change of 13% (15% among films), against a bar of 10% and 69% for predicting no change", "least_change_taken_as_resolved": "17%"}}}, "atoms_in_the_cell": {"O": 71, "Ta": 26, "Zr": 3}, "density_g_per_cm3": 7.788, "youngs_modulus_gpa": 110.199, "mean_coordination": 5.897, "mean_bond_length_angstrom": 1.993, "formation_energy_ev_per_atom": -3.082, "bulk_modulus_gpa": 88.594, "shear_modulus_gpa": 42.624, "failures": [], "structure_from_the_learned_potential": {"cubic_cell_side_angstrom": 11.055, "positions_angstrom": {"O": [[8.541, 5.782, 0.841], [10.755, 4.356, 10.309], [6.347, 7.149, 1.456], [2.531, 7.272, 4.17], [5.283, 10.757, 1.55], [6.869, 7.239, 10.03], [4.708, 9.264, 4.964], [6.655, 3.983, 1.372], [9.047, 5.911, 5.957], [2.749, 7.093, 10.508], [9.48, 3.329, 1.837], [4.841, 5.65, 0.224], [4.164, 6.073, 2.981], [2.219, 9.996, 3.864], [5.423, 3.956, 7.986], [3.543, 2.509, 6.045], [0.911, 1.965, 5.984], [2.363, 5.712, 1.424], [6.589, 6.227, 7.104], [1.184, 1.448, 3.487], [10.1, 0.713, 1.842], [4.112, 0.986, 3.93], [10.659, 9.199, 2.913], [10.68, 9.805, 10.721], [7.234, 4.471, 9.701], [8.453, 9.122, 1.276], [3.581, 2.235, 8.696], [6.457, 6.799, 4.539], [5.197, 4.558, 5.354], [8.276, 9.106, 7.772], [7.471, 1.317, 1.247], [0.614, 6.53, 8.919], [6.201, 1.537, 7.104], [11.038, 6.417, 0.739], [4.368, 6.519, 8.689], [10.634, 8.093, 6.775], [2.255, 8.352, 1.57], [6.471, 0.189, 4.774], [4.687, 10.984, 9.429], [4.709, 8.558, 11.054], [7.497, 3.475, 6.182], [8.65, 1.894, 3.985], [6.924, 9.507, 3.051], [2.867, 11.032, 6.487], [6.992, 10.267, 10.767], [3.242, 3.695, 3.281], [1.879, 0.503, 10.023], [8.127, 4.585, 3.654], [8.763, 9.3, 5.034], [8.786, 0.567, 6.474], [8.889, 6.632, 8.536], [6.657, 1.839, 9.731], [0.57, 4.162, 2.706], [0.117, 10.443, 5.46], [4.669, 8.564, 2.591], [2.371, 9.054, 8.818], [10.874, 10.608, 8.04], [1.679, 4.66, 5.131], [0.476, 6.58, 3.265], [9.794, 1.415, 10.217], [4.159, 1.913, 0.253], [6.234, 2.597, 3.812], [2.845, 4.663, 7.516], [1.188, 2.25, 0.676], [1.073, 2.573, 8.614], [8.933, 7.014, 3.247], [5.496, 8.739, 8.193], [2.364, 4.227, 10.354], [11.008, 4.535, 7.255], [4.095, 6.903, 6.061], [8.936, 3.075, 8.164]], "Ta": [[4.515, 5.392, 7.163], [7.682, 2.802, 2.41], [0.903, 10.155, 9.437], [7.136, 7.638, 8.26], [3.938, 6.953, 1.181], [0.158, 2.253, 2.18], [4.015, 8.246, 9.306], [6.42, 9.009, 1.195], [6.842, 5.536, 0.191], [7.472, 5.253, 5.258], [10.336, 6.399, 7.487], [4.693, 7.413, 4.359], [9.644, 9.861, 6.625], [1.487, 3.606, 6.668], [1.22, 5.81, 10.589], [4.427, 2.951, 4.44], [1.612, 0.35, 5.094], [5.623, 0.691, 10.845], [7.569, 1.561, 5.466], [5.146, 10.488, 3.614], [2.609, 2.384, 10.306], [7.026, 3.105, 8.373], [2.092, 5.395, 3.352], [10.418, 2.898, 9.281], [8.858, 8.792, 3.217], [1.381, 8.465, 3.126]], "Zr": [[4.3, 0.924, 7.514], [9.955, 5.496, 2.23], [9.083, 10.995, 0.373]]}}, "structure_relaxed_by_dft": {"cubic_cell_side_angstrom": 10.924, "positions_angstrom": {"O": [[8.446, 5.74, 0.753], [10.672, 4.269, 10.142], [6.198, 6.95, 1.516], [2.494, 7.174, 4.197], [5.147, 10.569, 1.649], [6.847, 7.363, 10.005], [4.867, 9.055, 5.037], [6.505, 4.018, 1.372], [9.022, 5.756, 5.877], [2.772, 7.056, 10.305], [9.316, 3.293, 1.679], [4.745, 5.541, 0.128], [4.075, 5.905, 2.983], [2.617, 9.906, 3.762], [5.261, 3.899, 7.84], [3.34, 2.783, 6.015], [0.91, 1.922, 5.883], [2.311, 5.589, 1.374], [6.579, 6.205, 6.977], [1.135, 1.311, 3.375], [9.868, 0.685, 1.71], [3.895, 1.051, 4.101], [10.63, 9.181, 2.819], [10.428, 9.554, 10.436], [7.066, 4.361, 9.545], [8.395, 8.914, 1.19], [3.705, 1.814, 8.625], [6.479, 6.746, 4.434], [5.058, 4.725, 5.294], [8.172, 9.054, 7.63], [7.161, 1.363, 1.159], [0.612, 6.509, 8.813], [6.091, 1.412, 6.947], [10.911, 6.347, 0.676], [4.737, 6.742, 8.631], [10.508, 8.007, 6.728], [2.234, 8.213, 1.565], [6.29, 0.217, 4.56], [4.45, 10.491, 9.709], [4.641, 8.427, 0.176], [7.298, 3.409, 6.067], [8.556, 1.869, 3.853], [6.86, 9.332, 3.012], [3.017, 0.007, 6.473], [6.89, 10.136, 10.682], [3.101, 3.618, 3.253], [1.788, 0.422, 10.023], [8.044, 4.531, 3.564], [8.733, 9.281, 4.915], [8.703, 0.58, 6.312], [8.717, 6.617, 8.415], [6.405, 1.638, 9.49], [0.485, 4.091, 2.723], [0.387, 10.167, 5.328], [4.573, 8.369, 2.69], [2.348, 8.976, 8.608], [10.797, 10.657, 7.846], [1.514, 4.711, 5.128], [0.478, 6.58, 3.171], [9.714, 1.378, 9.965], [4.105, 1.927, 0.36], [6.113, 2.638, 3.775], [2.737, 4.85, 7.545], [1.193, 2.26, 0.655], [1.195, 2.479, 8.468], [8.875, 6.952, 3.24], [5.412, 9.033, 7.985], [2.418, 4.138, 10.142], [10.845, 4.362, 7.35], [3.974, 6.982, 6.13], [8.734, 2.979, 8.033]], "Ta": [[4.452, 5.481, 7.192], [7.566, 2.824, 2.362], [0.85, 10.014, 9.254], [6.956, 7.662, 8.174], [3.905, 6.807, 1.194], [0.108, 2.193, 2.112], [4.004, 8.408, 9.309], [6.379, 8.816, 1.221], [6.738, 5.48, 0.127], [7.394, 5.208, 5.198], [10.194, 6.296, 7.433], [4.663, 7.217, 4.391], [9.616, 9.771, 6.496], [1.566, 3.559, 6.622], [1.26, 5.73, 10.438], [4.314, 3.0, 4.441], [1.782, 0.421, 5.043], [5.543, 0.72, 0.02], [7.417, 1.505, 5.308], [4.807, 10.281, 3.631], [2.611, 2.29, 10.107], [6.84, 2.986, 8.203], [2.012, 5.345, 3.339], [10.336, 2.891, 9.013], [8.811, 8.731, 3.115], [1.439, 8.442, 3.144]], "Zr": [[4.556, 0.303, 7.683], [9.815, 5.453, 2.167], [8.947, 10.809, 0.195]]}}, "run_times": ["melt and quench on the learned potential PET-MAD-S 1.6 (with VASP's single points, to correct its pressure), 6 runs (100 to 103 atoms): 4,658 to 5,398 s each on 4 vCPUs (AMD EPYC, Intel Xeon).", "r²SCAN+rVV10 relaxation in VASP, 6 runs (100 to 103 atoms): 427 to 4,885 s each on 16 vCPUs (AMD EPYC, Intel Xeon).", "r²SCAN response to a field in VASP, 4 runs (100 to 103 atoms): 1,276 to 4,149 s each on 16 vCPUs (AMD EPYC, Intel Xeon).", "r²SCAN+rVV10 force constants in VASP, 4 runs (100 to 103 atoms): 489 to 752 s each on 16 vCPUs (AMD EPYC).", "r²SCAN+rVV10 elastic constants in VASP, 6 runs (100 to 103 atoms): 877 to 1,631 s each on 16 vCPUs (AMD EPYC, Intel Xeon).", "HSE06 levels in VASP, 4 runs (100 to 103 atoms): 223 to 385 s each on 16 vCPUs (AMD EPYC, Intel Xeon).", "r²SCAN optical spectrum in VASP, 4 runs (100 to 103 atoms): 526 to 1,095 s each on 16 vCPUs (AMD EPYC, Intel Xeon).", "r²SCAN response to a field in VASP (again, by damped steps, as the Born charges had missed their sum rule) (103 atoms): 3,042 s on 16 vCPUs (AMD EPYC)."]}